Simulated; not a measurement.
{"series": "Permittivity and gap: perovskite SrTiO₃ with 2 M for Ti and 1 Sr vacancy in 8 formula units, in the lowest arrangement found, stress-free", "what_changes": "M", "about": "These values are gathered from the members' own records, and the series may have further members that aren't given here. A pair of members is compared in the methods that have both. The methods disagree on it if two put it in opposite orders, each by more than any stated margin, and it's otherwise too close to tell if one is within that margin. Signs are counted likewise. A percentage is null where the mean size is within the margin. Agreement between methods doesn't show that they're right.", "quantities": [{"quantity": "1000 over the mean static permittivity", "methods_and_checks": ["DFT in VASP at 0 K, in small ordered cells, from structures that the learned potential PET-MAD proposed. Each functional has its own relaxations. A ferroelectric cell's permittivity is that of one frozen domain. So a dopant or strain that makes it more polar can lower it here, and yet raise it at room temperature, by bringing the Curie point nearer. No such permittivity has a check against measurements. Of the checks against measurements that bear on such cells, r²SCAN+rVV10 passed 2 and missed 3, as the members' records say. It missed the check of changes with doping and alloying. A doped cell is one arrangement in one shape of cell, either of which can decide the sign of a change. Undoped SrTiO₃ is slightly ferroelectric here in r²SCAN+rVV10 and PBEsol, but not in the LDA, so a change that undoes this can raise its permittivity. The real crystal isn't polar even when cold, because of its ions' quantum motion, which is left out here."], "members": [{"member": "Nb", "note": "By formal charges, its ions' shifts give a polarisation in µC/cm² of 11.2 in r²SCAN+rVV10, 12.5 in PBEsol and 10.1 in the LDA. Its own record lists a doubt.", "PBEsol": 3.0, "LDA": 6.0}, {"member": "Ta", "note": "Its own record lists a doubt.", "r²SCAN+rVV10": 4.8, "LDA": 7.4}]}, {"quantity": "the permittivity between fields of ±1 MV/cm along the most polarisable axis", "methods_and_checks": ["DFT in VASP at 0 K, in small ordered cells, from structures that the learned potential PET-MAD proposed. Each functional has its own relaxations. Of the checks against measurements that bear on such cells, r²SCAN+rVV10 passed none and missed 1, as the members' records say. A doped cell is one arrangement in one shape of cell, either of which can decide the sign of a change."], "members": [{"member": "Nb", "note": "Its own record lists a doubt.", "r²SCAN+rVV10": 205.0, "PBEsol": 220.0, "LDA": 172.0}, {"member": "Ta", "note": "Its own record lists a doubt.", "r²SCAN+rVV10": 158.0, "LDA": 137.0}]}, {"quantity": "the gap, in eV", "methods_and_checks": ["DFT in VASP at 0 K, in small ordered cells, from structures that the learned potential PET-MAD proposed. Each functional has its own relaxations, but for the hybrids and any G₀W₀, which are on the r²SCAN+rVV10 structures. Of the checks against measurements that bear on such cells, HSE06 passed 1 and missed none, as the members' records say. A doped cell is one arrangement in one shape of cell, either of which can decide the sign of a change."], "members": [{"member": "Nb", "note": "Its own record lists a doubt.", "r²SCAN+rVV10": 2.29, "PBEsol": 1.91, "LDA": 1.92, "HSE06": 3.36, "dielectric-dependent hybrid": 3.36}, {"member": "Ta", "note": "Its own record lists a doubt.", "r²SCAN+rVV10": 2.37, "PBEsol": 1.98, "LDA": 1.97, "HSE06": 3.49, "dielectric-dependent hybrid": 3.5}], "agreement": {"margin": 0.02, "all methods": {"on_each_member's_sign": {"agree": 2, "disagree": 0}, "on_each_pair's_order": {"agree": 1, "disagree": 0}}, "PBEsol against r²SCAN+rVV10": {"on_each_member's_sign": {"agree": 2, "disagree": 0}, "on_each_pair's_order": {"agree": 1, "disagree": 0}, "mean_difference": -0.385, "mean_absolute_difference_as_percent_of_the_mean_size": 16.5, "mean_absolute_difference_in_changes_between_members_as_percent_of_their_mean_size": 12.5}, "LDA against r²SCAN+rVV10": {"on_each_member's_sign": {"agree": 2, "disagree": 0}, "on_each_pair's_order": {"agree": 1, "disagree": 0}, "mean_difference": -0.385, "mean_absolute_difference_as_percent_of_the_mean_size": 16.5, "mean_absolute_difference_in_changes_between_members_as_percent_of_their_mean_size": 37.5}, "HSE06 against r²SCAN+rVV10": {"on_each_member's_sign": {"agree": 2, "disagree": 0}, "on_each_pair's_order": {"agree": 1, "disagree": 0}, "mean_difference": 1.09, "mean_absolute_difference_as_percent_of_the_mean_size": 47.0, "mean_absolute_difference_in_changes_between_members_as_percent_of_their_mean_size": 62.5}, "dielectric-dependent hybrid against r²SCAN+rVV10": {"on_each_member's_sign": {"agree": 2, "disagree": 0}, "on_each_pair's_order": {"agree": 1, "disagree": 0}, "mean_difference": 1.1, "mean_absolute_difference_as_percent_of_the_mean_size": 47.2, "mean_absolute_difference_in_changes_between_members_as_percent_of_their_mean_size": 75.0}}}]}